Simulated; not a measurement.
{"formula": "CuSnF6", "space_group": "P-1", "property": "electronic permittivity and Born charges", "method": {"name": "HSE06 perturbation theory, with the ions held, on the structure from r²SCAN, in its magnetic order", "program": "dft", "known_error": "In our tests of HSE06 on 15 magnetic insulators, beside four in which it gave no value or didn't finish, the electronic permittivity was typically 6% from the measured one, and no crystal's mean error was much over 10%, except in two compounds of Eu, whose values were 20 and 51% too high."}, "notes": ["The indices and the reflectance, at normal incidence, hold well below the gap and above the vibrations, and the polarisability is by Clausius and Mossotti's relation. A single permittivity is a mean over directions, and the single index and the reflectance follow from the mean electronic permittivity. The principal indices are listed lowest first, and the birefringence is their spread.", "Tensors have x along a and y in the plane of a and b, and a Born tensor is that of the atom at its site's listed position, with a row for each direction of the field. An element's sites are numbered in the structure's order.", "The structure's stability wasn't tested in HSE06.", "The values leave out spin–orbit coupling.", "The remaining notes are on the crystal's structure and ground state.", "r²SCAN can choose the wrong magnetic order, or give one to a crystal that really has none."], "caution": "Some of these results are doubtful; see the notes after them.", "values": {"electronic_permittivity": 2.24, "refractive_index": 1.5, "principal_refractive_indices": [1.478, 1.499, 1.51], "birefringence": 0.032, "reflectance_below_the_gap": 0.039, "electronic_polarisability_Å3_per_formula_unit": 7.32, "electronic_permittivity_tensor": [[2.24, 0.02, -0.01], [0.02, 2.2, 0.03], [-0.01, 0.03, 2.27]], "born_charges_e": [{"site": "Cu", "mean": 2.3, "tensor": [[2.33, 0.3, -0.03], [-0.17, 2.13, 0.15], [-0.07, 0.14, 2.43]]}, {"site": "Sn", "mean": 3.94, "tensor": [[4.01, -0.32, -0.01], [0.27, 3.79, 0.15], [0.06, 0.15, 4.0]]}, {"site": "F1", "mean": -1.06, "tensor": [[-1.23, -0.25, -0.51], [-0.26, -0.83, -0.27], [-0.51, -0.26, -1.11]]}, {"site": "F2", "mean": -1.05, "tensor": [[-1.18, 0.28, 0.5], [0.27, -0.88, -0.29], [0.49, -0.28, -1.11]]}, {"site": "F3", "mean": -1.01, "tensor": [[-0.76, -0.03, 0.03], [-0.06, -1.25, 0.41], [0.03, 0.4, -1.0]]}]}, "structure": {"cell": {"a": 5.024, "b": 5.081, "c": 5.405, "alpha": 63.18, "beta": 89.67, "gamma": 62.09}, "sites": [["Cu", "1a", 0, 0, 0], ["Sn", "1f", 0.5, 0, 0.5], ["F", "2i", 0.1216, 0.1245, 0.2482], ["F", "2i", 0.2431, 0.1372, 0.7515], ["F", "2i", 0.4059, 0.4702, 0.2645]], "relaxed_in": "r²SCAN", "starting_structure": "a calculated one from the Materials Project"}, "ground_state": {"method": "r²SCAN", "program": "dft", "energy_above_hull_meV_per_atom": 0, "magnetic_order": "antiferromagnetic", "kind_of_order_is_decided_in_this_method": false}, "notes_on_the_results": {"notes": ["Where the gap without exact exchange is narrow or closed, as it is here, HSE06's electronic permittivity can be far off.", "The remaining notes are on the crystal's structure and ground state.", "The crystal's relaxation began in space group R-3 with 8 atoms in the primitive cell, and didn't keep that symmetry.", "The magnetic order is undecided, since the lowest states are too close to rank with confidence.", "Without a U, the gap in r²SCAN of a compound with moments on an open d shell can be several times too narrow."]}, "run_times": {"this_property": ["HSE06 single point (16 atoms, 36 k-points, spin-polarised): 53 s on 16 vCPUs (Intel Xeon).", "HSE06 DFPT permittivity and Born charges with their ground state (16 atoms, 36 k-points, further k-points of its own for the field's response, spin-polarised): 4.4 min on 32 vCPUs (Intel Xeon).", "Together these used 2.6 vCPU-hours."]}}